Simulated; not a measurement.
{"formula": "Mg3Sb2", "space_group": "P-3m1", "property": "self-trapping of a carrier as a small polaron", "of": {"carrier": "hole"}, "method": {"name": "r²SCAN+rVV10 supercell at one k-point, searched from several distortions in PBEsol, with the carrier's self-interaction avoided by taking its energy from an orbital of the distorted, neutral cell and its forces from a run with a twentieth of it", "program": "VASP 6.6.1, with our DFT code for the permittivities", "known_error": "In 34 cases in oxides and halides, of which only three were free holes, it agreed with measurement on whether a carrier traps itself."}, "notes": ["A starting distortion around a single atom was calculated for Sb, and for no other element.", "The values leave out spin–orbit coupling.", "The remaining notes are on the crystal's structure and ground state.", "A real form can lie above another if it is made at high pressure or temperature. DFT can also misrank two forms, as r²SCAN puts rutile above anatase, and hcp Co above bcc.", "Without spin–orbit coupling, a narrow gap in r²SCAN+rVV10 of a compound of Sb, Te, Hg or Tl can be too wide as well as too narrow.", "With spin–orbit coupling a gap in r²SCAN+rVV10 is usually too narrow, so it needn't be nearer the real one than the gap without."], "caution": "The crystal's structure or ground state is in some doubt; see the notes after the results.", "structure": {"cell": {"a": 4.554, "c": 7.216}, "sites": [["Mg", "1a", 0, 0, 0], ["Mg", "2d", "1/3", "2/3", 0.3666], ["Sb", "2d", "1/3", "2/3", 0.7721]], "relaxed_in": "r²SCAN+rVV10", "starting_structure": "a measured one from the Crystallography Open Database"}, "values": {"trapping_energy_eV": 0.0}, "ground_state": {"method": "r²SCAN+rVV10", "program": "our DFT code", "energy_above_hull_meV_per_atom": 7, "magnetic_order": "none"}, "notes_on_the_results": {"notes": ["The supercell has 50 atoms, and its images lie 10.7 Å apart. In that cell, at one mean-value k-point, away from Γ, VASP relaxed one starting distortion with PBEsol, in which it never bound the hole, and then that one with r²SCAN+rVV10. In r²SCAN+rVV10, at that k-point, the undistorted cell's highest filled orbital is 94% on Sb and 6% on Mg, counting only what lies within spheres about the atoms.", "No self-trapped hole was found. From the likeliest starting structure it spread too far to count as localised in both functionals, even when the forces that it exerts on the atoms were artificially increased. So the trapping energy is given as 0. A large polaron, wider than the cell, isn't ruled out.", "The remaining notes are on the crystal's structure and ground state.", "The crystal lies 7 meV per atom above another structure of this formula, one from the Materials Project in space group Ia-3."]}, "run_times": {"this_property": ["Our DFT code, r²SCAN single point, 2 runs (5 atoms): 3 s (100 k-points) and 4 s (320 k-points) on 4 vCPUs (AMD EPYC).", "Our DFT code, r²SCAN single point with band energies, 3 runs (5 atoms, 240 k-points): from 4 s (bands at 12 k-points) to 7 s (bands at 118 k-points) on 4 vCPUs (AMD EPYC), summing to 17 s.", "Our DFT code, r²SCAN DFPT Γ-point phonons, permittivity and Born charges with their ground state (5 atoms, 144 k-points, 1,152-point k-mesh for the density and further k-points of its own for the field's response): 46 s on 16 vCPUs (AMD EPYC)."]}}